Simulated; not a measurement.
{"material": "LaRh₃ on GaN(000-1)", "family": "contacts to nitride semiconductors", "design": {"semiconductor": "GaN", "face": "(000-1)", "contact": "LaRh3"}, "name": "LaRh₃ on GaN(000-1)", "semiconductor": "GaN", "semiconductor_face": "(000-1)", "contact": "LaRh3", "contact_structure": "relaxed from COD 1539391", "contact_space_group": "R-3m", "spin": "none, so any magnetic order is left out", "terminating_element": null, "segregated_element": null, "method": "Periodic cells of alternating semiconductor and contact, each with two interfaces and its own orientation of the contact, which takes the strain. The learned potential PET-MAD chose each cell's endings and arrangement. Our DFT code then relaxed all but the semiconductor's middle in r²SCAN (PAW, 480 eV). A barrier joins r²SCAN's Fermi level to the bulk's HSE06 band edges through the electrostatic potential in that middle, with spin–orbit coupling in the valence edge. It is the named face's, and the interface energy is the mean of that face's and the opposite one's. The interface energy is against the bulk semiconductor and the strained contact, whose strain energy is the learned potential's, at the chemical potentials given, which are in the middle of any range that is left free, and against the pure element for any added atoms. That with no reservoir has each cell at the potentials that favour it least, of those that the two crystals allow. A relaxation has settled once its forces are under 0.12 eV/Å and the next step promises under 0.03 eV, or once they are under 0.35 eV/Å and two steps have gained under 0.03 eV.", "check_against_measurements": {"summary": "This method failed its comparison with measurements on such contacts. Against published electron barriers of 13 contacts on GaN and AlN, it was 1.16 eV off (root mean square), though studies of n-type and p-type layers differ by more than that among themselves. Within one study, the difference between two contacts was 1.00 eV off, which is worse than the 0.42 eV of predicting none. AlGaN₂, BN, most compounds and interface energies are unchecked. That comparison came before the search was made to favour stoichiometric faces, and a rerun of most of its cases was still worse than predicting none. The calculated gaps of GaN and AlN are 3.15 and 5.61 eV, against a measured 3.43 (Liu et al., MRS Proceedings) and 6.02 (Physical Review B 82, 075208, 2010). So these values are this method's, and aren't known to be a real contact's.", "properties": {}}, "notes": ["on this polar face the barrier is rough, as the potential's slope in the semiconductor's middle is followed in a straight line to the face", "every interface is clean and at 0 K; the search lets the outer 3 to 4 Å of each crystal mix, which for a reactive metal can take up most or all of the contact, as that may be only 11 Å thick", "the search is short and can miss the lowest arrangement, and the barriers have no image lowering or band bending", "the k-mesh is shifted to leave out the zone's centre, so states at a band's very edge aren't sampled; a negative barrier means that the Fermi level lies in the band, and its size is rough", "VASP supplied the band edges' small steps from the k-mesh to the true extrema, and the spin–orbit shift", "in choosing the cells, any more or less N than a stoichiometric face has was priced at whichever end of the semiconductor's range of chemical potentials favours it least", "the search could add or remove outer atoms, so the element that meets the contact needn't be the one that usually ends this face"], "caution": "Some of these results are doubtful; see the notes after them.", "electron_barrier_eV": 1.29, "hole_barrier_eV": 1.86, "hse06_band_gap_eV": 3.15, "interface_energy_J_per_m2": 0.97, "interface_energy_with_no_reservoir_J_per_m2": 1.98, "values_are": "means over the cells", "cells_without_a_result": 0, "barrier_standard_error_eV": 0.3, "barrier_standard_error_is": "from these cells' scatter", "chemical_potentials_against_the_elements_eV": {"Ga": -0.65, "N": -0.65, "La": -1.1, "Rh": -0.37}, "cells": [{"contact_face": "(01-12)", "contact_strains_percent": [3.9, 2.0], "area_angstrom2": 52.8, "formula": "Ga53La14N53Rh29", "electron_barrier_eV": 1.59, "hole_barrier_eV": 1.56, "interface_energy_J_per_m2": 1.03, "rough_electron_barrier_at_the_opposite_face_eV": -0.22, "k_mesh": [6, 4, 1], "largest_force_eV_per_angstrom": 0.068, "relaxation_settled": true, "thickest_mixed_layer_angstrom": 2.6, "contact_atoms": 43, "contact_atoms_over_3.6_angstrom_from_the_semiconductors": 30, "structure_from_the_learned_potential": {"lattice_angstrom": [[4.783, 2.761, 0.0], [-4.783, 8.284, 0.0], [1.692, -3.116, 39.553]], "species": ["La", "Rh", "Rh", "Rh", "Rh", "Rh", "La", "Rh", "Rh", "Ga", "La", "Ga", "Ga", "N", "N", "Ga", "N", "N", "N", "Ga", "La", "Ga", "Ga", "Ga", "N", "N", "N", "N", "N", "N", "Ga", "Ga", "Ga", "Ga", "Ga", "Ga", "Ga", "Ga", "Ga", "N", "N", "N", "N", "N", "N", "Ga", "Ga", "Ga", "Ga", "Ga", "Ga", "N", "N", "N", "N", "N", "N", "Ga", "Ga", "Ga", "Ga", "Ga", "Ga", "N", "N", "N", "N", "N", "N", "Ga", "Ga", "Ga", "Ga", "Ga", "Ga", "N", "N", "N", "N", "N", "N", "Ga", "Ga", "Ga", "Ga", "Ga", "Ga", "N", "N", "N", "N", "N", "N", "Ga", "Ga", "Ga", "Ga", "Ga", "Ga", "N", "N", "N", "N", "N", "N", "Ga", "Ga", "Ga", "Ga", "Ga", "Ga", "N", "N", "N", "N", "N", "N", "La", "La", "Rh", "La", "Rh", "Rh", "La", "Rh", "La", "Rh", "Rh", "Rh", "Rh", "Rh", "Rh", "La", "Rh", "La", "Rh", "Rh", "La", "Rh", "Rh", "Rh", "Rh", "Rh", "Rh", "La", "Rh", "La", "Rh", "Rh"], "cartesian_positions_angstrom": [[-0.921, 3.1, -15.689], [4.31, 2.457, -15.039], [-0.35, 8.058, -14.792], [-2.801, 9.106, -14.91], [-1.138, 5.763, -13.578], [-3.567, 6.92, -13.428], [2.125, 3.613, -13.658], [0.283, 1.43, -12.958], [1.31, 6.854, -12.923], [-1.026, 3.483, -12.868], [-1.541, 8.407, -11.741], [-0.17, 5.563, -11.22], [-3.227, 5.818, -11.148], [0.205, 3.992, -10.032], [3.101, 3.465, -10.099], [0.001, 0.043, -10.796], [-1.626, 6.289, -10.186], [0.056, 9.24, -10.141], [1.524, 0.891, -10.022], [1.399, 2.633, -10.71], [2.774, 5.72, -10.24], [-1.602, 6.463, -8.279], [-0.008, 9.188, -8.235], [-3.193, 9.16, -8.134], [1.605, 8.345, -7.477], [1.584, 2.735, -7.442], [-0.057, 5.55, -7.421], [-1.576, 8.26, -7.521], [-4.776, 8.237, -7.462], [3.211, 5.511, -7.585], [3.2, 3.534, -8.121], [0.105, 3.766, -8.099], [1.558, 6.489, -7.478], [1.589, 8.375, -5.477], [-1.584, 8.291, -5.563], [3.242, 5.475, -5.489], [-0.068, 5.503, -5.444], [0.012, -0.012, -5.52], [1.606, 2.738, -5.501], [-0.017, 9.207, -4.872], [-3.18, 9.189, -4.887], [1.605, 6.447, -4.994], [-1.602, 6.47, -4.858], [3.195, 3.666, -4.885], [0.007, 3.668, -4.879], [0.0, 9.204, -2.917], [-3.188, 9.204, -2.917], [1.594, 6.443, -2.917], [-1.594, 6.443, -2.917], [3.188, 3.682, -2.917], [0.0, 3.682, -2.917], [1.594, 8.284, -2.277], [-1.594, 8.284, -2.277], [3.188, 5.522, -2.277], [0.0, 5.522, -2.277], [0.0, 0.0, -2.277], [1.594, 2.761, -2.277], [1.594, 8.284, -0.32], [-1.594, 8.284, -0.32], [3.188, 5.522, -0.32], [0.0, 5.522, -0.32], [0.0, 0.0, -0.32], [1.594, 2.761, -0.32], [0.0, 9.204, 0.32], [-3.188, 9.204, 0.32], [1.594, 6.443, 0.32], [-1.594, 6.443, 0.32], [3.188, 3.682, 0.32], [0.0, 3.682, 0.32], [0.0, 9.204, 2.277], [-3.188, 9.204, 2.277], [1.594, 6.443, 2.277], [-1.594, 6.443, 2.277], [3.188, 3.682, 2.277], [0.0, 3.682, 2.277], [1.594, 8.284, 2.917], [-1.594, 8.284, 2.917], [3.188, 5.522, 2.917], [0.0, 5.522, 2.917], [0.0, 0.0, 2.917], [1.594, 2.761, 2.917], [1.594, 8.286, 4.872], [-1.593, 8.287, 4.867], [3.187, 5.526, 4.871], [0.002, 5.526, 4.865], [0.003, 0.002, 4.868], [1.594, 2.765, 4.873], [-0.002, 9.206, 5.511], [-3.185, 9.204, 5.508], [1.59, 6.446, 5.513], [-1.591, 6.445, 5.505], [3.193, 3.682, 5.502], [-0.004, 3.689, 5.505], [-1.578, 6.449, 7.451], [-0.004, 9.212, 7.463], [-3.183, 9.201, 7.46], [-0.013, 3.699, 7.458], [3.198, 3.681, 7.454], [1.583, 6.439, 7.468], [1.586, 2.769, 8.054], [-3.181, 5.537, 8.079], [-4.772, 8.282, 8.104], [3.181, 5.522, 8.078], [-1.588, 8.277, 8.115], [-0.008, 5.531, 8.138], [1.55, 2.805, 9.98], [-3.146, 5.562, 9.995], [-4.732, 8.315, 10.064], [-1.601, 8.256, 10.066], [3.159, 5.491, 10.024], [-0.001, 5.508, 10.12], [3.191, 3.661, 10.684], [1.62, 0.97, 10.707], [1.612, 6.467, 10.722], [-0.03, 3.656, 10.692], [-0.013, 9.206, 10.795], [-1.6, 6.438, 10.824], [2.974, 1.968, 12.459], [0.705, 7.596, 12.67], [-1.626, 6.334, 13.088], [-0.746, 3.493, 12.989], [2.003, 3.53, 14.01], [0.539, 5.676, 14.825], [-4.144, 8.607, 15.113], [-0.83, 7.954, 15.328], [-2.424, 5.33, 15.913], [2.805, 2.052, 16.064], [2.796, 4.807, 16.137], [0.414, 3.329, 16.133], [0.072, 9.46, 17.461], [-2.341, 8.104, 17.492], [0.051, 1.157, 17.669], [0.45, 5.982, 17.786], [-1.224, 3.447, 18.21], [2.182, 2.994, 18.948], [-2.559, 5.743, 18.91], [-3.87, 8.049, 19.688], [-0.808, 8.266, 20.072], [-0.462, 2.033, 20.281], [2.0, 6.146, 20.362], [-0.384, 4.728, 20.375], [1.649, 1.334, 21.69], [3.938, 2.617, 21.702], [1.681, 3.99, 21.858], [-2.652, 5.961, 21.893], [0.378, 6.174, 22.484], [-0.985, 3.094, 23.186], [-0.989, 8.502, 23.087], [2.397, 2.643, 23.98]]}, "structure_relaxed_in_r2scan": {"lattice_angstrom": [[4.783, 2.761, 0.0], [-4.783, 8.284, 0.0], [1.695, -3.119, 39.561]], "species": ["La", "Rh", "Rh", "Rh", "Rh", "Rh", "La", "Rh", "Rh", "Ga", "La", "Ga", "Ga", "N", "N", "Ga", "N", "N", "N", "Ga", "La", "Ga", "Ga", "Ga", "N", "N", "N", "N", "N", "N", "Ga", "Ga", "Ga", "Ga", "Ga", "Ga", "Ga", "Ga", "Ga", "N", "N", "N", "N", "N", "N", "Ga", "Ga", "Ga", "Ga", "Ga", "Ga", "N", "N", "N", "N", "N", "N", "Ga", "Ga", "Ga", "Ga", "Ga", "Ga", "N", "N", "N", "N", "N", "N", "Ga", "Ga", "Ga", "Ga", "Ga", "Ga", "N", "N", "N", "N", "N", "N", "Ga", "Ga", "Ga", "Ga", "Ga", "Ga", "N", "N", "N", "N", "N", "N", "Ga", "Ga", "Ga", "Ga", "Ga", "Ga", "N", "N", "N", "N", "N", "N", "Ga", "Ga", "Ga", "Ga", "Ga", "Ga", "N", "N", "N", "N", "N", "N", "La", "La", "Rh", "La", "Rh", "Rh", "La", "Rh", "La", "Rh", "Rh", "Rh", "Rh", "Rh", "Rh", "La", "Rh", "La", "Rh", "Rh", "La", "Rh", "Rh", "Rh", "Rh", "Rh", "Rh", "La", "Rh", "La", "Rh", "Rh"], "cartesian_positions_angstrom": [[-0.82, 3.032, -15.787], [4.313, 2.484, -15.084], [-0.259, 8.063, -14.934], [-2.773, 9.06, -14.969], [-1.137, 5.842, -13.59], [-3.618, 6.978, -13.386], [2.133, 3.663, -13.711], [0.29, 1.451, -13.032], [1.308, 6.864, -12.934], [-1.031, 3.558, -12.973], [-1.554, 8.45, -11.718], [-0.169, 5.587, -11.248], [-3.223, 5.816, -11.157], [0.216, 3.997, -10.042], [3.12, 3.444, -10.109], [0.032, 0.043, -10.879], [-1.634, 6.292, -10.174], [0.051, 9.238, -10.128], [1.511, 0.902, -10.018], [1.387, 2.63, -10.801], [2.824, 5.671, -10.329], [-1.605, 6.473, -8.286], [-0.014, 9.196, -8.243], [-3.201, 9.162, -8.155], [1.603, 8.344, -7.467], [1.582, 2.737, -7.44], [-0.05, 5.556, -7.421], [-1.582, 8.267, -7.503], [-4.782, 8.24, -7.452], [3.209, 5.51, -7.577], [3.196, 3.516, -8.162], [0.109, 3.768, -8.136], [1.563, 6.49, -7.552], [1.586, 8.36, -5.487], [-1.589, 8.291, -5.564], [3.234, 5.48, -5.516], [-0.059, 5.51, -5.46], [0.007, -0.011, -5.526], [1.603, 2.741, -5.513], [-0.015, 9.206, -4.864], [-3.183, 9.193, -4.876], [1.604, 6.445, -4.949], [-1.603, 6.466, -4.855], [3.192, 3.673, -4.877], [0.001, 3.672, -4.876], [0.0, 9.204, -2.917], [-3.188, 9.204, -2.917], [1.594, 6.443, -2.917], [-1.594, 6.443, -2.917], [3.188, 3.682, -2.917], [0.0, 3.682, -2.917], [1.594, 8.284, -2.277], [-1.594, 8.284, -2.277], [3.188, 5.522, -2.277], [0.0, 5.522, -2.277], [0.0, 0.0, -2.277], [1.594, 2.761, -2.277], [1.594, 8.284, -0.32], [-1.594, 8.284, -0.32], [3.188, 5.522, -0.32], [0.0, 5.522, -0.32], [0.0, 0.0, -0.32], [1.594, 2.761, -0.32], [0.0, 9.204, 0.32], [-3.188, 9.204, 0.32], [1.594, 6.443, 0.32], [-1.594, 6.443, 0.32], [3.188, 3.682, 0.32], [0.0, 3.682, 0.32], [0.0, 9.204, 2.277], [-3.188, 9.204, 2.277], [1.594, 6.443, 2.277], [-1.594, 6.443, 2.277], [3.188, 3.682, 2.277], [0.0, 3.682, 2.277], [1.594, 8.284, 2.917], [-1.594, 8.284, 2.917], [3.188, 5.522, 2.917], [0.0, 5.522, 2.917], [0.0, 0.0, 2.917], [1.594, 2.761, 2.917], [1.589, 8.282, 4.88], [-1.599, 8.283, 4.876], [3.183, 5.521, 4.88], [-0.004, 5.521, 4.875], [-0.004, 0.0, 4.876], [1.59, 2.761, 4.882], [-0.006, 9.204, 5.502], [-3.191, 9.201, 5.504], [1.587, 6.441, 5.506], [-1.597, 6.443, 5.502], [3.188, 3.68, 5.506], [-0.007, 3.684, 5.502], [-1.587, 6.442, 7.462], [-0.011, 9.21, 7.464], [-3.193, 9.199, 7.467], [-0.021, 3.69, 7.467], [3.19, 3.678, 7.472], [1.578, 6.431, 7.471], [1.579, 2.764, 8.06], [-3.197, 5.527, 8.066], [-4.779, 8.278, 8.103], [3.173, 5.518, 8.087], [-1.596, 8.278, 8.1], [-0.011, 5.522, 8.119], [1.54, 2.795, 10.004], [-3.168, 5.545, 9.996], [-4.739, 8.31, 10.081], [-1.609, 8.261, 10.065], [3.145, 5.487, 10.055], [-0.005, 5.504, 10.121], [3.182, 3.653, 10.691], [1.613, 0.963, 10.716], [1.594, 6.472, 10.723], [-0.041, 3.657, 10.707], [-0.015, 9.2, 10.784], [-1.614, 6.432, 10.738], [2.993, 1.955, 12.498], [0.725, 7.616, 12.738], [-1.597, 6.286, 12.916], [-0.737, 3.54, 13.027], [2.053, 3.517, 14.011], [0.608, 5.687, 14.826], [-4.094, 8.697, 15.175], [-0.772, 7.959, 15.328], [-2.405, 5.383, 15.937], [2.916, 2.069, 16.061], [2.781, 4.841, 16.164], [0.48, 3.335, 16.167], [0.113, 9.467, 17.48], [-2.299, 8.113, 17.514], [0.071, 1.189, 17.705], [0.482, 6.029, 17.807], [-1.194, 3.452, 18.213], [2.22, 2.966, 18.907], [-2.476, 5.731, 18.89], [-3.795, 8.001, 19.703], [-0.757, 8.271, 20.073], [-0.436, 1.978, 20.21], [2.079, 6.084, 20.366], [-0.283, 4.645, 20.399], [1.652, 1.422, 21.663], [3.949, 2.653, 21.687], [1.714, 4.088, 21.994], [-2.585, 5.922, 21.848], [0.365, 6.264, 22.414], [-0.868, 3.045, 23.2], [-0.977, 8.505, 23.036], [2.507, 2.596, 24.005]]}}, {"contact_face": "(0001)", "contact_strains_percent": [3.9, 3.9], "area_angstrom2": 26.4, "formula": "Ga26La8N27Rh14", "electron_barrier_eV": 0.99, "hole_barrier_eV": 2.16, "interface_energy_J_per_m2": 0.9, "rough_electron_barrier_at_the_opposite_face_eV": 0.73, "k_mesh": [6, 6, 1], "largest_force_eV_per_angstrom": 0.068, "relaxation_settled": true, "thickest_mixed_layer_angstrom": 1.2, "contact_atoms": 22, "contact_atoms_over_3.6_angstrom_from_the_semiconductors": 15, "structure_from_the_learned_potential": {"lattice_angstrom": [[4.783, 2.761, 0.0], [-4.783, 2.761, 0.0], [3.664, -0.932, 39.25]], "species": ["Rh", "Rh", "Rh", "La", "Rh", "La", "N", "Ga", "La", "N", "Ga", "N", "Ga", "N", "Ga", "N", "Ga", "N", "Ga", "Ga", "Ga", "N", "N", "N", "Ga", "Ga", "Ga", "N", "N", "N", "Ga", "Ga", "Ga", "N", "N", "N", "Ga", "Ga", "Ga", "N", "N", "N", "Ga", "Ga", "Ga", "N", "N", "N", "Ga", "Ga", "Ga", "N", "N", "N", "Ga", "Ga", "Ga", "N", "N", "N", "La", "Rh", "La", "Rh", "Rh", "Rh", "La", "Rh", "La", "Rh", "Rh", "Rh", "Rh", "La", "Rh"], "cartesian_positions_angstrom": [[3.183, 3.985, -15.63], [0.809, 2.581, -15.76], [-1.596, 3.947, -15.658], [0.72, 5.322, -14.358], [-0.737, 2.482, -13.381], [2.219, 2.683, -13.097], [0.404, 4.096, -11.973], [-0.077, 0.462, -11.313], [-1.563, 3.02, -10.69], [1.164, 1.259, -10.099], [1.223, 3.234, -10.205], [3.125, 3.387, -10.112], [-3.29, 3.724, -8.115], [-1.619, 2.762, -7.626], [3.21, 3.606, -8.125], [1.621, 2.746, -7.391], [0.066, 3.718, -8.103], [-0.007, 5.522, -7.415], [-1.598, 2.762, -5.555], [0.0, 0.001, -5.475], [1.606, 2.757, -5.468], [-3.177, 3.669, -4.879], [3.193, 3.699, -4.88], [-0.011, 3.672, -4.889], [-3.188, 3.682, -2.917], [3.188, 3.682, -2.917], [0.0, 3.682, -2.917], [-1.594, 2.761, -2.277], [0.0, 0.0, -2.277], [1.594, 2.761, -2.277], [-1.594, 2.761, -0.32], [0.0, 0.0, -0.32], [1.594, 2.761, -0.32], [-3.188, 3.682, 0.32], [3.188, 3.682, 0.32], [0.0, 3.682, 0.32], [-3.188, 3.682, 2.277], [3.188, 3.682, 2.277], [0.0, 3.682, 2.277], [-1.594, 2.761, 2.917], [0.0, 0.0, 2.917], [1.594, 2.761, 2.917], [-1.594, 2.763, 4.861], [-0.0, 0.004, 4.864], [1.597, 2.765, 4.862], [-3.187, 3.685, 5.511], [3.189, 3.686, 5.52], [-0.001, 3.682, 5.508], [0.001, 3.68, 7.443], [1.596, 0.931, 7.449], [-1.594, 0.924, 7.463], [0.009, 5.516, 8.09], [1.588, 2.768, 8.108], [-1.595, 2.772, 8.116], [0.016, 5.481, 10.013], [-1.654, 2.779, 10.042], [1.608, 2.788, 10.048], [3.204, 3.664, 10.698], [1.58, 0.947, 10.774], [-0.008, 3.686, 10.809], [-0.174, 1.686, 12.498], [1.022, 4.339, 12.874], [-1.848, 4.467, 13.137], [-1.975, 1.647, 14.923], [0.414, 0.317, 15.031], [0.386, 2.99, 15.054], [-1.966, 4.409, 16.59], [1.243, 4.407, 17.149], [-0.358, 1.648, 17.96], [-0.322, 4.413, 19.376], [-2.718, 3.031, 19.335], [2.068, 3.033, 19.338], [-1.977, 4.404, 21.443], [-0.301, 1.652, 21.422], [1.333, 4.42, 21.482]]}, "structure_relaxed_in_r2scan": {"lattice_angstrom": [[4.783, 2.761, 0.0], [-4.783, 2.761, 0.0], [3.768, -0.724, 39.368]], "species": ["Rh", "Rh", "Rh", "La", "Rh", "La", "N", "Ga", "La", "N", "Ga", "N", "Ga", "N", "Ga", "N", "Ga", "N", "Ga", "Ga", "Ga", "N", "N", "N", "Ga", "Ga", "Ga", "N", "N", "N", "Ga", "Ga", "Ga", "N", "N", "N", "Ga", "Ga", "Ga", "N", "N", "N", "Ga", "Ga", "Ga", "N", "N", "N", "Ga", "Ga", "Ga", "N", "N", "N", "Ga", "Ga", "Ga", "N", "N", "N", "La", "Rh", "La", "Rh", "Rh", "Rh", "La", "Rh", "La", "Rh", "Rh", "Rh", "Rh", "La", "Rh"], "cartesian_positions_angstrom": [[3.161, 3.826, -15.589], [0.772, 2.403, -15.825], [-1.606, 3.75, -15.699], [0.687, 5.158, -14.358], [-0.744, 2.299, -13.399], [2.181, 2.534, -13.146], [0.434, 4.055, -11.94], [-0.087, 0.46, -11.337], [-1.587, 3.002, -10.728], [1.181, 1.26, -10.113], [1.228, 3.23, -10.231], [3.127, 3.418, -10.084], [-3.288, 3.736, -8.13], [-1.617, 2.774, -7.602], [3.214, 3.617, -8.127], [1.623, 2.755, -7.389], [0.068, 3.727, -8.114], [-0.0, 5.532, -7.411], [-1.601, 2.768, -5.566], [0.001, 0.006, -5.479], [1.603, 2.761, -5.474], [-3.177, 3.675, -4.867], [3.192, 3.704, -4.87], [-0.013, 3.677, -4.879], [-3.188, 3.682, -2.917], [3.188, 3.682, -2.917], [0.0, 3.682, -2.917], [-1.594, 2.761, -2.277], [0.0, 0.0, -2.277], [1.594, 2.761, -2.277], [-1.594, 2.761, -0.32], [0.0, 0.0, -0.32], [1.594, 2.761, -0.32], [-3.188, 3.682, 0.32], [3.188, 3.682, 0.32], [0.0, 3.682, 0.32], [-3.188, 3.682, 2.277], [3.188, 3.682, 2.277], [0.0, 3.682, 2.277], [-1.594, 2.761, 2.917], [0.0, 0.0, 2.917], [1.594, 2.761, 2.917], [-1.592, 2.758, 4.871], [-0.0, -0.0, 4.873], [1.598, 2.762, 4.872], [-3.186, 3.681, 5.501], [3.191, 3.682, 5.518], [0.002, 3.68, 5.504], [0.006, 3.676, 7.457], [1.596, 0.925, 7.452], [-1.592, 0.918, 7.481], [0.014, 5.514, 8.089], [1.592, 2.756, 8.098], [-1.595, 2.771, 8.101], [0.018, 5.479, 10.039], [-1.65, 2.784, 10.048], [1.602, 2.764, 10.07], [3.196, 3.668, 10.656], [1.58, 0.94, 10.799], [-0.002, 3.66, 10.751], [-0.326, 1.625, 12.576], [0.673, 4.285, 12.841], [-2.025, 4.415, 13.313], [-2.123, 1.622, 14.911], [0.361, 0.249, 15.142], [0.34, 3.054, 15.175], [-1.999, 4.378, 16.66], [1.214, 4.346, 17.262], [-0.353, 1.62, 17.968], [-0.27, 4.422, 19.523], [-2.674, 3.024, 19.354], [2.104, 3.061, 19.466], [-2.039, 4.32, 21.523], [-0.255, 1.675, 21.464], [1.497, 4.541, 21.611]]}}], "notes_on_the_results": {"notes": ["in 1 of its 2 cells the two crystals have mixed, so the interface isn't abrupt: the barrier there is that of the mixed layer found, and not of the contact's own crystal and face, and the interface energy includes the heat of that reaction, as far as this thin cell and short search let it go", "the search could add or remove atoms at the chemical potentials given, as if from a reservoir, and the interface energy includes what that gained; had the two crystals been their only source, with pure elements left over, the same cells would give 1.98 J/m², or less if those elements reacted in turn"]}, "run_times": ["structure search with the learned potential PET-MAD, 2 runs (75 to 149 atoms): 473 to 882 s each on 16 vCPUs (AMD EPYC).", "r²SCAN relaxation in our DFT code, 2 runs (75 to 149 atoms): 211 to 256 s each on 16 vCPUs (AMD EPYC).", "r²SCAN single point in our DFT code (149 atoms): 2,578 s on 16 vCPUs (Intel Xeon).", "r²SCAN single point in our DFT code (75 atoms): 77 s on 16 vCPUs (AMD EPYC)."]}